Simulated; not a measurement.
{"formula": "Ba2TiSe2S2", "space_group": "I4/mmm", "property": "electric field gradients and quadrupole couplings", "method": {"name": "r²SCAN+rVV10", "program": "dft", "known_error": "In our tests on 74 crystals, 83 quadrupole couplings of various elements lay typically 10% from the measured ones, and within 25% four times in five, though small ones can be far off."}, "notes": ["The gradients are for atoms at rest. Vzz is the tensor's principal value of largest size. A coupling is the size of eQVzz/h, for the isotope's tabulated quadrupole moment Q (Stone, IAEA, INDC(NDS)-0833, 2021)."], "caution": "The crystal's structure or ground state is in some doubt; see the notes after the results.", "structure": {"cell": {"a": 4.782, "c": 16.252}, "sites": [["Ba", "4e", 0, 0, 0.3616], ["Ti", "2a", 0, 0, 0], ["Se", "4e", 0, 0, 0.1615], ["S", "4c", 0, 0.5, 0]], "relaxed_in": "r²SCAN+rVV10", "starting_structure": "a guess, made by putting other elements into another crystal's structure, and relaxing or resizing it with learned potentials"}, "values": {"sites": {"Ba": {"Vzz_1e21_V_per_m2": 0.22, "asymmetry": 0.0, "isotope": "137Ba", "quadrupole_coupling_size_MHz": 1.28, "highest_NQR_line_MHz": 0.642}, "Ti": {"Vzz_1e21_V_per_m2": 0.63, "asymmetry": 0.0, "Vzz_axis": "along c (towards a neighbouring Se)", "isotope": "49Ti", "quadrupole_coupling_size_MHz": 3.78, "highest_NQR_line_MHz": 0.809}, "Se": {"Vzz_1e21_V_per_m2": 7.3, "asymmetry": 0.0}, "S": {"Vzz_1e21_V_per_m2": 3.58, "asymmetry": 0.03, "isotope": "33S", "quadrupole_coupling_size_MHz": 6.01, "highest_NQR_line_MHz": 3.01}}}, "ground_state": {"method": "r²SCAN+rVV10", "program": "dft", "energy_above_hull_meV_per_atom": 0, "magnetic_order": "none"}, "notes_on_the_results": {"notes": ["The remaining notes are on the crystal's structure and ground state.", "In r²SCAN+rVV10, a gap as narrow as this crystal's is often half the real one, or less."]}, "run_times": {"this_property": ["r²SCAN+rVV10 single point with electric field gradients, 2 runs (7 atoms): 10 s (1,125 k-points) and 14 s (2,304 k-points) on 16 vCPUs (AMD EPYC)."]}}